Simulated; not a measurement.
{"material": "Ag(111) on HfSiO₄(100) (zircon structure)", "family": "metal films on oxides and halides", "design": {"metal": "Ag(111)", "substrate": "HfSiO4(100)"}, "interface": "Ag(111) on HfSiO₄(100) (zircon structure)", "metal_structure": "fcc", "model": "A clean film on a clean face, at 0 K. It is strained to a common cell with at least six of its atoms to a layer, and never to a smaller one or a multiple of that, even where the two lattices match, so it usually meets the face at many different sites. The work of adhesion is the work to part them, or twice the metal's surface energy if that is less. The contact angle follows from it by the Young–Dupré equation.", "method": "r²SCAN+rVV10 with PAW at 450 eV, in the DFT code. The learned potential PET-MAD searched for the face's reconstruction and the film's placing, and DFT relaxed the lowest that it found, with the ceramic's lower half held and the film's outer layers rigid. There is no dipole correction. Each material's crystal and surface energy, and an insulator's band edges, were calculated once beforehand, and aren't among this design's timed runs.", "check_against_measurements": {"summary": "The work of adhesion was compared with published wetting, mostly read at second hand (Harding 1970, Ogino 1973, Li 1992, Gladkikh 2015, and others). Nearly all is of liquid drops, whose works were divided by 0.78, the median ratio of the liquids' measured tensions to the calculated surface energies. On 46 pairs, changes were 0.73 J/m² off, against 0.84 for predicting none, but changes of substrate alone were no better than predicting none, and Fe, Co and Ni on silica came out about 1 J/m² too low. So the least change is supported only for a change of metal. A single contact angle, fitted to all pairs, does better, at 0.60. Pairs that reacted in the laboratory were left out, though some are allowed here, such as Ti on MgO. The angle was not scored, and the height and the barrier are unchecked. Three pairs that were found later, on Y₂O₃ and BaTiO₃, were missed by 0.4 to 0.6 J/m², and leave those figures nearly as they are. Only 16 of the listed crystals were compared, so the rest are unchecked, as are films of Sb, Bi and compounds.", "properties": {"work of adhesion": {"bar": "missed, with an error in a change of 0.73 J/m² where at most 0.45 was allowed, and 73% of signs right where 80% were needed", "least_change_taken_as_resolved": "0.8 J/m²"}}, "failed": {"a work of adhesion's change between two substrates": "an error in a change of 0.68 J/m², against a bar of 0.45 and 0.60 for predicting no change"}}, "work_of_adhesion_J_per_m2": 0.67, "work_to_part_J_per_m2": 0.67, "work_to_part_before_sides_relax_J_per_m2": 0.76, "work_to_part_by_PET_MAD_J_per_m2": 0.37, "contact_angle_degrees": 117, "metal_surface_energy_J_per_m2": 1.24, "ceramic_surface_energy_mean_of_both_faces_J_per_m2": 1.37, "first_layer_above_highest_ceramic_atom_angstrom": 2.21, "first_layer_to_nearest_ceramic_atom": {"Ag–O": {"least_angstrom": 2.36, "mean_angstrom": 2.9}, "Ag–Hf": {"least_angstrom": 3.46, "mean_angstrom": 3.84}, "Ag–Si": {"least_angstrom": 3.44, "mean_angstrom": 3.79}}, "in_the_top_angstrom_of_a_cell_of_the_bare_face": "2 O", "area_angstrom2": 117.5, "film_principal_strains": [0.0348, -0.0133], "angle_as_laid_between_film_shortest_in_plane_bond_and_face_shortest_repeat_degrees": 0.0, "k_mesh": [4, 2, 1], "electron_barrier_with_HSE06_edges_eV": 2.48, "ceramic_HSE06_gap_on_its_mesh_eV": 7.3, "barrier_range_over_the_middle_atoms_eV": 0.39, "barrier_definition": "The bulk's HSE06 conduction edge, lined up on the electrostatic potential at the slab's middle atoms, less the slab's r²SCAN+rVV10 Fermi level. The range is the span of those atoms' line-ups. That span is between single sites of a thin, relaxed slab, and isn't the mean's error. In 173 test designs the innermost atoms alone moved the mean by at most about 0.25 eV.", "bulk_HSE06_and_r2SCAN_edges_seconds_on_16_CPUs": 36, "structure_relaxed_by_PET_MAD": {"cell_angstrom": [[5.964, 0.0, 0.0], [0.0, 19.7, 0.0], [0.0, 0.0, 29.285]], "elements": ["O", "O", "O", "O", "O", "O", "Hf", "Hf", "Hf", "Si", "Si", "Si", "O", "O", "O", "O", "O", "O", "Hf", "Hf", "Hf", "Si", "Si", "Si", "O", "O", "O", "O", "O", "O", "O", "O", "O", "O", "O", "O", "O", "O", "O", "O", "O", "O", "Hf", "Hf", "Hf", "Si", "Si", "Si", "O", "O", "O", "O", "O", "O", "Hf", "Hf", "Hf", "Si", "Si", "Si", "O", "O", "O", "O", "O", "O", "O", "O", "O", "O", "O", "O", "O", "O", "O", "O", "O", "O", "Hf", "Hf", "Hf", "O", "O", "O", "Si", "Si", "Si", "O", "O", "O", "Hf", "Hf", "Hf", "Si", "Si", "Si", "O", "O", "O", "O", "O", "O", "O", "O", "O", "O", "O", "O", "Ag", "Ag", "Ag", "Ag", "Ag", "Ag", "Ag", "Ag", "Ag", "Ag", "Ag", "Ag", "Ag", "Ag", "Ag", "Ag", "Ag", "Ag", "Ag", "Ag", "Ag", "Ag", "Ag", "Ag", "Ag", "Ag", "Ag", "Ag", "Ag", "Ag", "Ag", "Ag", "Ag", "Ag", "Ag", "Ag", "Ag", "Ag", "Ag", "Ag", "Ag", "Ag", "Ag", "Ag", "Ag", "Ag", "Ag", "Ag", "Ag", "Ag", "Ag", "Ag", "Ag", "Ag", "Ag", "Ag", "Ag", "Ag", "Ag", "Ag", "Ag", "Ag", "Ag", "Ag"], "positions_angstrom": [[2.48, 1.641, 5.5], [2.48, 8.208, 5.5], [2.48, 14.775, 5.5], [3.483, 4.925, 5.5], [3.483, 11.491, 5.5], [3.483, 18.058, 5.5], [5.156, 4.925, 6.723], [5.156, 11.491, 6.723], [5.156, 18.058, 6.723], [3.689, 1.642, 6.557], [3.689, 8.208, 6.557], [3.689, 14.775, 6.557], [4.838, 2.825, 6.553], [4.838, 9.391, 6.553], [4.838, 15.958, 6.553], [4.838, 0.458, 6.553], [4.838, 7.025, 6.553], [4.838, 13.592, 6.553], [0.808, 1.642, 6.723], [0.808, 8.208, 6.723], [0.808, 14.775, 6.723], [2.274, 4.925, 6.557], [2.274, 11.491, 6.557], [2.274, 18.058, 6.557], [1.126, 6.108, 6.553], [1.126, 12.674, 6.553], [1.126, 19.241, 6.553], [1.126, 3.742, 6.553], [1.126, 10.308, 6.553], [1.126, 16.875, 6.553], [2.705, 1.642, 7.901], [2.705, 8.208, 7.901], [2.705, 14.775, 7.901], [3.259, 4.925, 7.901], [3.259, 11.492, 7.901], [3.259, 18.058, 7.901], [5.618, 4.925, 8.747], [5.618, 11.492, 8.747], [5.618, 18.058, 8.747], [0.346, 1.642, 8.747], [0.346, 8.208, 8.747], [0.346, 14.775, 8.747], [2.237, 1.642, 9.956], [2.237, 8.208, 9.956], [2.237, 14.775, 9.956], [0.746, 4.925, 9.956], [0.746, 11.492, 9.956], [0.746, 18.058, 9.956], [1.82, 6.139, 9.956], [1.82, 12.706, 9.956], [1.82, 19.272, 9.956], [1.82, 3.711, 9.956], [1.82, 10.277, 9.956], [1.82, 16.844, 9.956], [3.728, 4.925, 9.956], [3.728, 11.492, 9.956], [3.728, 18.058, 9.956], [5.219, 1.642, 9.956], [5.219, 8.208, 9.956], [5.219, 14.775, 9.956], [4.144, 2.856, 9.956], [4.144, 9.423, 9.956], [4.144, 15.989, 9.956], [4.144, 0.427, 9.956], [4.144, 6.994, 9.956], [4.144, 13.56, 9.956], [5.635, 4.93, 11.193], [5.639, 11.494, 11.192], [5.636, 18.06, 11.195], [0.325, 1.643, 11.192], [0.327, 8.209, 11.195], [0.328, 14.779, 11.194], [2.676, 1.641, 12.054], [2.681, 8.205, 12.058], [2.684, 14.779, 12.051], [3.28, 4.935, 12.053], [3.288, 11.496, 12.054], [3.282, 18.058, 12.061], [5.176, 4.924, 13.2], [5.197, 11.494, 13.198], [5.18, 18.064, 13.205], [4.816, 2.837, 13.363], [4.835, 9.403, 13.352], [4.826, 15.974, 13.36], [3.682, 1.645, 13.354], [3.7, 8.213, 13.35], [3.705, 14.774, 13.34], [4.819, 0.454, 13.369], [4.827, 7.017, 13.374], [4.843, 13.589, 13.349], [0.769, 1.645, 13.198], [0.781, 8.214, 13.205], [0.785, 14.776, 13.2], [2.257, 4.925, 13.342], [2.28, 11.495, 13.353], [2.262, 18.062, 13.352], [1.133, 6.123, 13.363], [1.145, 12.685, 13.366], [1.127, 19.251, 13.352], [1.122, 3.738, 13.341], [1.146, 10.304, 13.363], [1.134, 16.865, 13.371], [2.505, 1.649, 14.462], [2.535, 8.226, 14.471], [2.538, 14.762, 14.455], [3.421, 4.913, 14.46], [3.461, 11.5, 14.457], [3.424, 18.074, 14.476], [5.92, 4.316, 16.728], [4.474, 21.563, 16.749], [5.826, 9.246, 16.719], [4.432, 6.784, 16.725], [8.882, 4.34, 16.742], [7.379, 21.561, 16.722], [5.808, 14.172, 16.729], [4.33, 11.71, 16.725], [8.802, 9.236, 16.716], [7.303, 6.784, 16.721], [5.907, 19.106, 16.732], [4.414, 16.641, 16.703], [8.792, 14.192, 16.748], [7.235, 11.713, 16.752], [8.875, 19.089, 16.716], [7.281, 16.641, 16.728], [7.385, 5.082, 19.078], [5.892, 22.314, 19.09], [7.353, 10.005, 19.071], [5.866, 7.548, 19.093], [4.389, 5.079, 19.082], [8.866, 22.33, 19.052], [7.326, 14.929, 19.086], [5.815, 12.466, 19.089], [4.337, 10.007, 19.066], [8.852, 7.536, 19.05], [7.38, 19.856, 19.074], [5.842, 17.397, 19.093], [4.33, 14.937, 19.071], [8.814, 12.48, 19.053], [4.362, 19.856, 19.073], [8.829, 17.386, 19.046], [8.836, 5.833, 21.432], [7.345, 3.37, 21.432], [8.836, 10.758, 21.432], [7.345, 8.295, 21.432], [5.854, 5.833, 21.432], [4.363, 3.37, 21.432], [8.836, 15.683, 21.432], [7.345, 13.22, 21.432], [5.854, 10.758, 21.432], [4.363, 8.295, 21.432], [8.836, 20.608, 21.432], [7.345, 18.145, 21.432], [5.854, 15.683, 21.432], [4.363, 13.22, 21.432], [5.854, 20.608, 21.432], [4.363, 18.145, 21.432], [5.854, 4.191, 23.785], [4.363, 21.428, 23.785], [5.854, 9.116, 23.785], [4.363, 6.654, 23.785], [8.836, 4.191, 23.785], [7.345, 21.428, 23.785], [5.854, 14.041, 23.785], [4.363, 11.578, 23.785], [8.836, 9.116, 23.785], [7.345, 6.654, 23.785], [5.854, 18.966, 23.785], [4.363, 16.503, 23.785], [8.836, 14.041, 23.785], [7.345, 11.578, 23.785], [8.836, 18.966, 23.785], [7.345, 16.503, 23.785]]}, "structure_relaxed_by_DFT": {"cell_angstrom": [[5.964, 0.0, 0.0], [0.0, 19.7, 0.0], [0.0, 0.0, 29.285]], "elements": ["O", "O", "O", "O", "O", "O", "Hf", "Hf", "Hf", "Si", "Si", "Si", "O", "O", "O", "O", "O", "O", "Hf", "Hf", "Hf", "Si", "Si", "Si", "O", "O", "O", "O", "O", "O", "O", "O", "O", "O", "O", "O", "O", "O", "O", "O", "O", "O", "Hf", "Hf", "Hf", "Si", "Si", "Si", "O", "O", "O", "O", "O", "O", "Hf", "Hf", "Hf", "Si", "Si", "Si", "O", "O", "O", "O", "O", "O", "O", "O", "O", "O", "O", "O", "O", "O", "O", "O", "O", "O", "Hf", "Hf", "Hf", "O", "O", "O", "Si", "Si", "Si", "O", "O", "O", "Hf", "Hf", "Hf", "Si", "Si", "Si", "O", "O", "O", "O", "O", "O", "O", "O", "O", "O", "O", "O", "Ag", "Ag", "Ag", "Ag", "Ag", "Ag", "Ag", "Ag", "Ag", "Ag", "Ag", "Ag", "Ag", "Ag", "Ag", "Ag", "Ag", "Ag", "Ag", "Ag", "Ag", "Ag", "Ag", "Ag", "Ag", "Ag", "Ag", "Ag", "Ag", "Ag", "Ag", "Ag", "Ag", "Ag", "Ag", "Ag", "Ag", "Ag", "Ag", "Ag", "Ag", "Ag", "Ag", "Ag", "Ag", "Ag", "Ag", "Ag", "Ag", "Ag", "Ag", "Ag", "Ag", "Ag", "Ag", "Ag", "Ag", "Ag", "Ag", "Ag", "Ag", "Ag", "Ag", "Ag"], "positions_angstrom": [[2.48, 1.641, 5.5], [2.48, 8.208, 5.5], [2.48, 14.775, 5.5], [3.483, 4.925, 5.5], [3.483, 11.491, 5.5], [3.483, 18.058, 5.5], [5.156, 4.925, 6.723], [5.156, 11.491, 6.723], [5.156, 18.058, 6.723], [3.689, 1.642, 6.557], [3.689, 8.208, 6.557], [3.689, 14.775, 6.557], [4.838, 2.825, 6.553], [4.838, 9.391, 6.553], [4.838, 15.958, 6.553], [4.838, 0.458, 6.553], [4.838, 7.025, 6.553], [4.838, 13.592, 6.553], [0.808, 1.642, 6.723], [0.808, 8.208, 6.723], [0.808, 14.775, 6.723], [2.274, 4.925, 6.557], [2.274, 11.491, 6.557], [2.274, 18.058, 6.557], [1.126, 6.108, 6.553], [1.126, 12.674, 6.553], [1.126, 19.241, 6.553], [1.126, 3.742, 6.553], [1.126, 10.308, 6.553], [1.126, 16.875, 6.553], [2.705, 1.642, 7.901], [2.705, 8.208, 7.901], [2.705, 14.775, 7.901], [3.259, 4.925, 7.901], [3.259, 11.492, 7.901], [3.259, 18.058, 7.901], [5.618, 4.925, 8.747], [5.618, 11.492, 8.747], [5.618, 18.058, 8.747], [0.346, 1.642, 8.747], [0.346, 8.208, 8.747], [0.346, 14.775, 8.747], [2.237, 1.642, 9.956], [2.237, 8.208, 9.956], [2.237, 14.775, 9.956], [0.746, 4.925, 9.956], [0.746, 11.492, 9.956], [0.746, 18.058, 9.956], [1.82, 6.139, 9.956], [1.82, 12.706, 9.956], [1.82, 19.272, 9.956], [1.82, 3.711, 9.956], [1.82, 10.277, 9.956], [1.82, 16.844, 9.956], [3.728, 4.925, 9.956], [3.728, 11.492, 9.956], [3.728, 18.058, 9.956], [5.219, 1.642, 9.956], [5.219, 8.208, 9.956], [5.219, 14.775, 9.956], [4.144, 2.856, 9.956], [4.144, 9.423, 9.956], [4.144, 15.989, 9.956], [4.144, 0.427, 9.956], [4.144, 6.994, 9.956], [4.144, 13.56, 9.956], [5.626, 4.926, 11.173], [5.627, 11.491, 11.171], [5.626, 18.058, 11.173], [0.338, 1.641, 11.171], [0.339, 8.208, 11.173], [0.338, 14.775, 11.173], [2.678, 1.64, 12.008], [2.682, 8.205, 12.012], [2.683, 14.778, 12.007], [3.283, 4.929, 12.009], [3.286, 11.491, 12.006], [3.284, 18.054, 12.013], [5.184, 4.923, 13.225], [5.197, 11.49, 13.211], [5.186, 18.061, 13.223], [4.819, 2.836, 13.293], [4.833, 9.402, 13.288], [4.825, 15.974, 13.296], [3.696, 1.642, 13.302], [3.706, 8.21, 13.301], [3.71, 14.773, 13.292], [4.82, 0.447, 13.293], [4.822, 7.011, 13.303], [4.834, 13.581, 13.285], [0.77, 1.641, 13.213], [0.778, 8.21, 13.22], [0.778, 14.774, 13.223], [2.254, 4.924, 13.293], [2.27, 11.492, 13.3], [2.259, 18.059, 13.302], [1.139, 6.124, 13.296], [1.146, 12.686, 13.295], [1.133, 19.251, 13.287], [1.131, 3.731, 13.282], [1.145, 10.298, 13.294], [1.141, 16.86, 13.305], [2.525, 1.641, 14.411], [2.543, 8.225, 14.419], [2.547, 14.763, 14.406], [3.414, 4.914, 14.411], [3.445, 11.491, 14.402], [3.42, 18.072, 14.422], [5.9, 4.317, 16.589], [4.458, 21.555, 16.647], [5.838, 9.236, 16.588], [4.428, 6.782, 16.638], [8.869, 4.331, 16.668], [7.341, 21.559, 16.616], [5.831, 14.172, 16.59], [4.364, 11.709, 16.632], [8.809, 9.236, 16.649], [7.296, 6.774, 16.62], [5.892, 19.093, 16.586], [4.412, 16.63, 16.626], [8.804, 14.182, 16.674], [7.25, 11.704, 16.638], [8.862, 19.089, 16.648], [7.279, 16.636, 16.628], [7.367, 5.076, 18.943], [5.884, 22.319, 18.954], [7.345, 9.998, 18.944], [5.864, 7.549, 18.96], [4.385, 5.07, 18.95], [8.856, 22.309, 18.925], [7.329, 14.925, 18.954], [5.825, 12.469, 18.952], [4.348, 9.997, 18.935], [8.843, 7.523, 18.928], [7.366, 19.85, 18.937], [5.849, 17.401, 18.96], [4.348, 14.927, 18.941], [8.819, 12.462, 18.928], [4.369, 19.845, 18.942], [8.833, 17.373, 18.927], [8.838, 5.837, 21.264], [7.347, 3.375, 21.264], [8.838, 10.762, 21.264], [7.347, 8.3, 21.264], [5.856, 5.837, 21.264], [4.365, 3.375, 21.264], [8.838, 15.687, 21.264], [7.347, 13.225, 21.264], [5.856, 10.762, 21.264], [4.365, 8.3, 21.264], [8.838, 20.612, 21.264], [7.347, 18.15, 21.264], [5.856, 15.687, 21.264], [4.365, 13.225, 21.264], [5.856, 20.612, 21.264], [4.365, 18.15, 21.264], [5.856, 4.196, 23.617], [4.365, 21.433, 23.617], [5.856, 9.121, 23.617], [4.365, 6.658, 23.617], [8.838, 4.196, 23.617], [7.347, 21.433, 23.617], [5.856, 14.046, 23.617], [4.365, 11.583, 23.617], [8.838, 9.121, 23.617], [7.347, 6.658, 23.617], [5.856, 18.97, 23.617], [4.365, 16.508, 23.617], [8.838, 14.046, 23.617], [7.347, 11.583, 23.617], [8.838, 18.97, 23.617], [7.347, 16.508, 23.617]]}, "run_times": ["search of a film's placings with PET-MAD (172 atoms): 79 s on 16 vCPUs (AMD EPYC).", "r²SCAN+rVV10 relaxation of a slab, 5 runs (64 to 172 atoms): 56 to 1,359 s each on 16 vCPUs (AMD EPYC, Intel Xeon).", "r²SCAN+rVV10 levels of a slab (172 atoms): 405 s on 16 vCPUs (Intel Xeon)."]}